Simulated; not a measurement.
{"formula": "Na2Sc2USe6", "space_group": "C2/m", "property": "electric field gradients and quadrupole couplings", "method": {"name": "r²SCAN+rVV10", "program": "dft", "known_error": "In our tests on 74 crystals, none a known magnet or with a U, 83 quadrupole couplings lay typically 10% from the measured ones, but small ones can be far off, and in four salts with nearly degenerate d orbitals Fe's Mössbauer splittings were mostly 1.6 to 3 times too large."}, "notes": ["The gradients are for atoms at rest. Vzz is the tensor's principal value of largest size. A coupling is the size of eQVzz/h, for the isotope's tabulated quadrupole moment Q (Stone, IAEA, INDC(NDS)-0833, 2021). A site's number counts its element's sites in the structure's order.", "Spin–orbit coupling is left out, which can move the gradients at and beside U. In our tests it moved some heavy elements' by next to nothing, and Bi's in Bi₂Se₃ by over half.", "The gradients are those of the magnetic state, whose order, uneven filling of the orbitals or slight distortion can give a site a gradient or an asymmetry that the structure's symmetry forbids. Where it makes a site's atoms differ, the largest is given. An NQR line leaves out the hyperfine field of that order, which would split it.", "The remaining notes are on the crystal's structure and ground state.", "A partly filled 5f shell has several states in r²SCAN, and a calculation can end in one that is up to 0.1 eV per atom above the lowest, with another gap and another ranking of the magnetic orders.", "The ground state's moments on uranium are the spins alone, without the orbital moments that spin–orbit coupling brings. The real moments on uranium, and their order, may be quite different, or they may vanish.", "r²SCAN puts the filled 5f levels of uranium too high and the empty ones too low, so the real gap may be much wider than r²SCAN's.", "r²SCAN+rVV10 can choose the wrong magnetic order, or give one to a crystal that really has none."], "caution": "Some of these results are doubtful; see the notes after them.", "structure": {"cell": {"a": 6.849, "b": 11.983, "c": 7.226, "beta": 108.3}, "sites": [["Na", "4g", 0, 0.1644, 0], ["Sc", "4h", 0, 0.3327, 0.5], ["U", "2c", 0, 0, 0.5], ["Se", "4i", 0.2718, 0, 0.2763], ["Se", "8j", 0.2447, 0.1727, 0.7234]], "relaxed_in": "r²SCAN+rVV10", "starting_structure": "a calculated one from the Alexandria database"}, "values": {"sites": {"Na": {"Vzz_1e21_V_per_m2": -0.175, "asymmetry": 0.11, "Vzz_axis": "at 45° to its shortest bond (to Se)", "isotope": "23Na", "quadrupole_coupling_size_MHz": 0.439, "highest_NQR_line_MHz": 0.22}, "Sc": {"Vzz_1e21_V_per_m2": 0.27, "asymmetry": 0.36, "isotope": "45Sc", "quadrupole_coupling_size_MHz": 1.45, "highest_NQR_line_MHz": 0.306}, "U": {"Vzz_1e21_V_per_m2": null}, "Se1": {"Vzz_1e21_V_per_m2": -4.59, "asymmetry": 0.28}, "Se2": {"Vzz_1e21_V_per_m2": -3.18, "asymmetry": 0.81}}}, "ground_state": {"method": "r²SCAN+rVV10", "program": "dft", "energy_above_hull_meV_per_atom": 22, "magnetic_order": "antiferromagnetic", "kind_of_order_is_decided_in_this_method": false}, "notes_on_the_results": {"notes": ["In 10²¹ V/m², Vzz comes out as +7.25 (asymmetry 0.62) at U. That isn't given as a value, since the f shell may be partly filled, and this calculation can't be relied on for which of its orbitals are filled.", "Where the asymmetry is near 1, Vzz's sign and axis say little.", "The remaining notes are on the crystal's structure and ground state.", "The magnetic order is undecided, since the lowest states are too close to rank with confidence.", "The gap depends on the order: in r²SCAN+rVV10 and on the same k-points, another state, with a net moment of 2.0 μB per formula unit, has a gap that is 0.16 eV narrower.", "In its magnetic order, a distortion strains the crystal by up to 0.3%, which is averaged out in the structure that is given."]}, "run_times": {"this_property": ["r²SCAN+rVV10 single point with electric field gradients (22 atoms, 80 k-points, spin-polarised): 22 min on 16 vCPUs (Intel Xeon)."]}}